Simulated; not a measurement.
{"material": "Fm-3m HoAs(100) on P-6m2 WN(10-10)", "family": "joints between two conductors", "design": {"substrate": "WN", "film": "HoAs", "fit": 1}, "method": "One abrupt interface between two stoichiometric slabs in vacuum, at 0 K, with the film strained to the substrate. Indices are on the axes of each space group's standard setting. Each crystal was relaxed beforehand in r²SCAN+rVV10 in VASP. The learned potential PET-MAD ranked its faces and endings, and with D3 chose the arrangement, and but for magnetic metals and some other magnets set the film's thinning and inner displacements and each slab's far face, which DFT holds as they are. r²SCAN+rVV10 in our DFT code (PAW, 480 eV, dipole correction) relaxed up to 6 Å on each side of the interface, and the same atoms of each slab alone, for up to three pairs of endings. The values are those of the pair with the highest work of separation less the cost of its two cuts, which is the potential's less what the bare slabs gain in DFT.", "check_against_measurements": {"summary": "The works were compared with published values for 30 pairs. The 6 pairs of solid elements, whose values rest on estimated surface energies, were 0.27 J/m² off (root mean square), but the 24 of a metal on a carbide, nitride or boride, mostly measured as liquid drops and then raised by 28% (the median by which the solid metals' calculated surface energies exceed their liquids' measured surface tensions), were 1.3 J/m² too high on average, and their differences hardly beat predicting none (1.15 against 1.26 J/m²). The work functions of 41 faces, nearly all of elements, were 0.31 eV off, and 0.11 eV too low on average. Works between other compounds, and the distance, are unchecked. About a fifth of the library was added after this comparison: most of its magnets, ordered alloys and semimetals, every crystal of over 24 atoms, and those with Pr, Nd or a noble gas.", "properties": {"work of separation": {"bar": "missed, with an error in a change of 1.18 J/m², against a bar of 0.45 and 1.44 for predicting no change", "least_change_taken_as_resolved": "1.45 J/m²"}, "contact potential": {"bar": "missed, with an error in a change of 0.41 eV, against a bar of 0.30 and 0.82 for predicting no change", "least_change_taken_as_resolved": "0.45 eV"}}}, "known_limit": "Where our DFT code holds a lanthanide's 4f shell in the core, it uses pslibrary's PAW files with an added f projector. That projector was set by agreement with VASP, so a repeat in VASP isn't wholly independent.", "warnings": ["The 4f electrons of Ho are held in the core, as for a trivalent atom, by pslibrary's PAW files with an added f projector that was set by agreement with VASP.", "Nothing tests how far the two crystals would react in time, or whether this interface could be grown. Other faces, endings or oxygen contents can give very different values."], "caution": "Some of these results are doubtful; see the notes after them.", "substrate": {"formula": "WN", "space_group": "P-6m2", "lattice_lengths_A": [2.845, 2.845, 2.888], "face": "(10-10)", "cells_in_the_ending": 1, "outer_planes_before_relaxing": "N, W at 0.8 Å, N at 2.5 Å", "on_the_relaxed_bare_face": "each element's outermost atom lies at a depth of 0.0 Å for N and 0.7 Å for W", "bare_work_function_eV": 5.08}, "film": {"formula": "HoAs", "space_group": "Fm-3m", "lattice_lengths_A": [5.763, 5.763, 5.763], "face": "(100)", "cells_in_the_ending": 1, "outer_planes_before_relaxing": "HoAs, HoAs at 2.9 Å", "on_the_relaxed_bare_face": "each element's outermost atom lies at a depth of 0.0 Å for As and 0.2 Å for Ho", "note": "The lattice lengths are the unstrained crystal's, and the bare levels the strained film's.", "bare_work_function_eV": 4.03}, "fit": "1 cell of HoAs(100) on 2 of WN(10-10), with [01-1] along [1-21-3], in 16.4 Å² and 28 atoms; the film is strained by +0.2% and −1.3% in the plane and +0.4% along its normal", "values": {"work_of_separation_J_per_m2": 0.85, "shortest_distance_across_A": 2.52, "contact_potential_eV": -1.05}, "standard_errors": {}, "definitions": {"work_of_separation_J_per_m2": "The energy to part the interface into two relaxed slabs, with the film still strained.", "shortest_distance_across_A": "The shortest distance between an atom of the substrate and one of the film.", "contact_potential_eV": "The film's work function less the substrate's, on the bare faces that join."}, "search": ["the learned potential PET-MAD, with D3's dispersion, relaxed 32 placings, and has a work of separation of 0.78 J/m² for this one", "WN ends, before relaxing and in one cell of its face, in N, W at 0.8 Å, N at 2.5 Å", "HoAs ends, before relaxing and in one cell of its face, in HoAs, HoAs at 2.9 Å", "the potential has no spin, and was given Y in place of Ho"], "other_endings": [], "bonding": "shortest distance across 2.52 Å (Ho–N, the film's atom first); contacts within 1.17 times their covalent radii and 0.7 Å of both atoms' shortest: Ho–N 6.1 per nm² at 2.52 Å", "structure": {"cell_A": [[2.845, 2.888, 0.0], [-2.845, 2.888, 0.0], [0.0, 0.0, 35.84]], "symbols": "W N W N W N W N W N W N W N W N W N W N Ho As Ho As Ho As Ho As", "substrate_atoms": 20, "positions_from_the_learned_potential_A": [[0.0, 5.77, 6.9], [-1.42, 4.33, 7.61], [-1.42, 2.89, 9.26], [-0.0, 4.33, 10.11], [-2.84, 2.89, 11.74], [1.42, 1.44, 12.56], [-1.43, 2.89, 14.21], [0.01, 4.32, 14.98], [0.0, 5.76, 16.64], [-1.42, 4.33, 17.3], [0.0, 2.89, 6.9], [1.42, 4.33, 7.61], [1.42, 2.89, 9.26], [-0.0, 1.45, 10.11], [0.0, 2.89, 11.74], [1.42, 4.33, 12.56], [1.42, 2.88, 14.21], [-0.01, 1.44, 14.98], [-0.0, 2.87, 16.64], [1.43, 4.3, 17.42], [-1.37, 4.04, 28.8], [1.48, 4.04, 28.94], [1.48, 4.04, 25.99], [-1.36, 4.04, 25.96], [-1.37, 4.04, 23.06], [1.48, 4.04, 23.06], [1.47, 4.09, 19.9], [-1.37, 4.06, 20.23]], "relaxed_positions_A": [[0.0, 5.77, 6.9], [-1.42, 4.33, 7.61], [-1.42, 2.89, 9.26], [-0.0, 4.33, 10.11], [-2.84, 2.89, 11.74], [1.42, 1.44, 12.56], [-1.42, 2.88, 14.21], [0.02, 4.32, 14.99], [0.0, 5.75, 16.65], [-1.42, 4.32, 17.29], [0.0, 2.89, 6.9], [1.42, 4.33, 7.61], [1.42, 2.89, 9.26], [-0.0, 1.45, 10.11], [0.0, 2.89, 11.74], [1.42, 4.33, 12.56], [1.42, 2.88, 14.22], [-0.02, 1.43, 14.99], [-0.0, 2.87, 16.66], [1.43, 4.3, 17.48], [-1.37, 4.09, 28.69], [1.47, 4.09, 28.84], [1.47, 4.08, 25.89], [-1.37, 4.08, 25.86], [-1.37, 4.08, 22.99], [1.47, 4.09, 22.99], [1.47, 4.14, 20.0], [-1.37, 4.11, 20.16]], "largest_force_eV_per_A": 0.052}, "notes_on_the_results": {"warnings": ["HoAs has few states at its Fermi level, which its faces, strain or doping can therefore move, and it's calculated without spin–orbit coupling."]}, "run_times": ["structure search with the learned potential PET-MAD and D3 (28 atoms): 59 s on 16 vCPUs (AMD EPYC).", "r²SCAN+rVV10 relaxation of a slab in our DFT code, 3 runs (8 to 28 atoms): 30 to 55 s each on 16 vCPUs (Intel Xeon).", "r²SCAN+rVV10 single point of a slab in our DFT code, 3 runs (8 to 28 atoms): 29 to 122 s each on 16 vCPUs (Intel Xeon)."]}